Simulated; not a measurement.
{"material": "amorphous TiO₂", "defect": "Ru in place of Ti", "method": "These results are calculated by density functional theory, in the hybrid HSE06 unless a key names another functional. The film is modelled by 6 periodic cells, with no surface, which were chosen from 8 for a low energy and a wide gap. First the learned potential PET-MAD-S 1.6 quenched them from the melt at about 50 K/ps, with springs to keep hot anions from pairing. r²SCAN then aged each by keeping whichever of over 100 local disturbances lowered it, and r²SCAN+rVV10 relaxed it to zero stress. Plain r²SCAN then relaxed its atoms once more. Each site is a random Ti atom of a cell. The film only relaxes about the defect, and isn't melted or annealed with it, so an impurity that was there during growth may be bonded otherwise. Our plane-wave PAW DFT code relaxed each charge at fixed volume and spin, first in r²SCAN (500 eV) from distorted starts and from the neighbouring charges' structures, and then in HSE06 (450 eV) from the best of those, at Γ. Spin–orbit coupling and zero-point motion are left out. Charged cells have Kumagai and Oba's correction, and vertical levels that of Gake et al., both in our own code, with the film's dielectric constants from perturbation theory in r²SCAN, at Γ in one to three of its cells.", "known_error": "In our tests, mostly on vacancies, H and main-group guests in oxides and nitrides, a site's thermodynamic level in HSE06 moved by 0.05 eV in VASP at the same structures (root mean square), by 0.2 in a cell four times as large, and by 0.2 with 60% more starts, which moved a mean of six sites by 0.1. Most hardly moved, and a few by 1 eV or more. Those starts moved HSE06's vertical levels by 0.4 eV, and formation energies in both HSE06 and r²SCAN by 0.2, apart from two sites in Si₃N₄. Where we compared them, HSE06's gaps of such cells lay from about 1.5 eV under measured ones (SiO₂ and AlN) to about 1 over (Nb₂O₅), so whether a level near an edge is in a real film's gap isn't settled.", "check_against_measurements": "In HSE06, eleven vertical levels in amorphous oxides were 0.9 eV from measured absorption, photoemission and detrapping energies (root mean square), which misses our bar of 0.6, though an absorption also has the attraction that these leave out. The error in a change was 1.2 eV, against 2.1 for predicting none. HSE06's thermodynamic levels in two silicate glasses failed against redox potentials in melts: under 80% of pairs were in order, and changes were worse than predicting none. A melt compensates each charge and these cells don't, and the errors follow the defect's charge, by about 1 eV for each unit.", "definitions": "A level is the Fermi level at which two relaxed charges are equal in energy, whatever barrier lies between them. A vertical level keeps the atoms of its first charge, and has no attraction between electron and hole. Each method's edges are its own highest filled and lowest empty levels of the same cell with nothing added. They can be tail states, and they and the film's own traps can lie on the miscoordinated atoms that a fast quench leaves. U is the level at which a charge gains an electron less that at which it loses one. It is given only at sites where every carrier is on or beside the defect, and the spin on the Ru changes in both steps with no bond between anions made or broken, so its mean needn't be the difference of the mean levels. A carrier counts as spread if under about half of it lies in a sphere of 15 atoms' volume. So small a cell can't hold a shallow, hydrogen-like state. A state with no unpaired electron is spin-restricted. Each method has its own state of each charge, which is the lowest that it found, except that one with a spread carrier has to be 0.7 eV lower to count, and one with a carrier trapped elsewhere 0.5 eV. Charges that weren't tried can be lower, as the film itself can trap further carriers. A bond is any contact within 0.45 Å of the covalent radii's sum that no third atom bridges at over 80°. Formation energies have the Fermi level at the method's own valence edge, and exchange atoms with hcp Ru and ω-Ti. They leave out what the glass itself gained, where undoing the defect shows a gain. If the Ru held all the change, its formal valence would be the charge plus 4. An atom's spin or share is that in its Voronoi cell.", "charges_tried": ["+2", "+1", "0", "−1", "−2"], "site": "4 of 6", "place_angstrom": [6.82, 10.24, 4.49], "bonds_of_the_Ti_that_was_there_in_r2scan": "O at 1.80, O at 1.81, O at 1.89, O at 1.91, O at 2.06 Å", "the_host_cells_atoms_by_number_of_bonds_in_r2scan": {"O": {"2": 16, "3": 46, "4": 10}, "Ti": {"4": 2, "5": 7, "6": 22, "7": 5}}, "structure_before_relaxing_made_from_the_r2scan_host": {"lattice_angstrom": [[10.589, 0.21, 0.247], [0.209, 10.843, 0.093], [0.248, 0.098, 10.787]], "positions_angstrom": {"O1": [4.36, 4.48, 0.69], "O2": [4.4, 3.55, 3.91], "O3": [6.6, 5.68, 9.8], "O4": [8.26, 1.69, 6.59], "O5": [0.23, 1.23, 9.55], "O6": [7.53, 3.65, 0.26], "O7": [5.27, 7.75, 9.95], "O8": [6.3, 8.4, 4.4], "O9": [2.71, 1.0, 9.96], "O10": [9.65, 1.86, 1.42], "O11": [5.15, 6.38, 3.42], "O12": [9.17, 4.1, 5.79], "O13": [9.73, 1.47, 4.36], "O14": [2.16, 7.64, 7.29], "O15": [6.7, 1.44, 4.33], "O16": [5.92, 8.26, 1.43], "O17": [1.65, 4.91, 0.65], "O18": [1.21, 3.0, 5.16], "O19": [9.97, 8.36, 7.82], "O20": [5.02, 11.01, 8.32], "O21": [1.53, 2.36, 2.55], "O22": [9.52, 4.67, 0.93], "O23": [6.15, 6.33, 6.13], "O24": [5.36, 10.74, 5.59], "O25": [3.48, 8.51, 4.7], "O26": [8.58, 3.46, 3.26], "O27": [1.55, 10.95, 1.4], "O28": [8.72, 2.81, 9.04], "O29": [8.7, 8.13, 2.75], "O30": [2.65, 4.91, 3.05], "O31": [4.94, 8.17, 7.07], "O32": [1.84, 6.01, 9.26], "O33": [10.25, 10.26, 3.14], "O34": [4.23, 5.68, 8.46], "O35": [10.91, 2.48, 7.53], "O36": [5.1, 2.55, 6.89], "O37": [10.17, 9.68, 0.49], "O38": [9.34, 7.13, 9.93], "O39": [0.26, 6.91, 0.8], "O40": [6.67, 3.71, 5.25], "O41": [6.74, 1.2, 0.63], "O42": [2.88, 9.31, 10.65], "O43": [2.73, 1.71, 7.47], "O44": [11.11, 8.79, 5.41], "O45": [5.82, 2.89, 9.52], "O46": [7.45, 5.16, 7.65], "O47": [3.3, 1.69, 4.91], "O48": [8.9, 10.67, 8.82], "O49": [8.42, 9.99, 5.31], "O50": [7.3, 6.3, 1.31], "O51": [4.2, 1.84, 1.37], "O52": [4.95, 10.31, 0.23], "O53": [2.67, 10.22, 6.71], "O54": [0.58, 3.67, 9.79], "O55": [10.02, 5.3, 8.28], "O56": [1.89, 4.13, 7.5], "O57": [6.98, 10.3, 2.7], "O58": [10.8, 6.26, 3.55], "O59": [3.26, 3.32, 9.47], "O60": [7.68, 5.84, 3.73], "O61": [0.97, 5.72, 5.89], "O62": [1.43, 8.18, 2.59], "O63": [10.82, 11.07, 6.74], "O64": [1.62, 10.93, 4.31], "O65": [6.15, 3.85, 2.23], "O66": [8.93, 6.74, 6.02], "O67": [0.88, 9.55, 8.85], "O68": [3.35, 6.85, 1.35], "O69": [7.35, 7.69, 8.48], "O70": [3.64, 5.91, 5.79], "O71": [7.95, 9.17, 10.67], "O72": [3.68, 9.83, 2.31], "Ti73": [6.67, 10.25, 0.93], "Ti74": [4.72, 7.19, 5.14], "Ti75": [4.5, 4.93, 2.55], "Ti76": [3.33, 4.97, 10.17], "Ti77": [9.33, 1.34, 7.91], "Ti78": [10.54, 7.0, 5.12], "Ti79": [0.19, 1.1, 2.45], "Ti80": [3.29, 0.39, 0.86], "Ti81": [7.06, 7.41, 10.6], "Ti82": [7.59, 5.26, 5.56], "Ti83": [10.26, 8.7, 2.05], "Ti84": [9.67, 3.01, 10.75], "Ti85": [5.87, 6.61, 8.03], "Ti86": [2.47, 3.14, 3.86], "Ti87": [4.48, 9.92, 6.96], "Ti88": [1.69, 1.22, 5.97], "Ti89": [2.62, 5.83, 7.33], "Ti90": [1.63, 6.22, 1.99], "Ti91": [8.24, 2.57, 4.84], "Ti92": [4.11, 8.37, 0.59], "Ti93": [1.15, 9.03, 7.07], "Ti94": [7.24, 4.03, 9.18], "Ti95": [2.43, 9.41, 3.56], "Ti96": [5.74, 2.72, 0.76], "Ti97": [8.95, 6.79, 8.0], "Ti98": [1.48, 10.5, 10.35], "Ti99": [10.8, 4.31, 6.84], "Ti100": [9.6, 9.2, 9.55], "Ti101": [10.9, 5.87, 10.48], "Ti102": [1.59, 2.42, 8.87], "Ti103": [5.2, 2.29, 5.07], "Ti104": [4.44, 1.93, 8.4], "Ti105": [7.01, 7.44, 2.92], "Ti106": [10.11, 10.49, 5.02], "Ti107": [7.96, 4.62, 2.05], "Ru108": [6.82, 10.24, 4.49]}}, "gap_in_hse06_ev": 4.23, "gap_in_r2scan_ev": 2.96, "levels": [{"charges": "+2/+1", "above_valence_edge_in_hse06_ev": 1.62, "below_conduction_edge_in_hse06_ev": 2.62, "above_valence_edge_in_r2scan_ev": 1.11}, {"charges": "+1/0", "above_valence_edge_in_hse06_ev": 2.34, "below_conduction_edge_in_hse06_ev": 1.89, "above_valence_edge_in_r2scan_ev": 1.75}, {"charges": "0/−1", "above_valence_edge_in_hse06_ev": 2.82, "below_conduction_edge_in_hse06_ev": 1.42, "above_valence_edge_in_r2scan_ev": 2.12}, {"charges": "−1/−2", "above_valence_edge_in_hse06_ev": 3.34, "below_conduction_edge_in_hse06_ev": 0.89, "above_valence_edge_in_r2scan_ev": 2.49}], "vertical_levels": [{"from_charge": "+2", "to_charge": "+1", "above_valence_edge_in_hse06_ev": 2.48, "below_conduction_edge_in_hse06_ev": 1.75}, {"from_charge": "+1", "to_charge": "+2", "above_valence_edge_in_hse06_ev": 0.74, "below_conduction_edge_in_hse06_ev": 3.5}, {"from_charge": "+1", "to_charge": "0", "above_valence_edge_in_hse06_ev": 3.26, "below_conduction_edge_in_hse06_ev": 0.98}, {"from_charge": "0", "to_charge": "+1", "above_valence_edge_in_hse06_ev": 1.31, "below_conduction_edge_in_hse06_ev": 2.93}, {"from_charge": "0", "to_charge": "−1", "above_valence_edge_in_hse06_ev": 3.72, "below_conduction_edge_in_hse06_ev": 0.51}, {"from_charge": "−1", "to_charge": "0", "above_valence_edge_in_hse06_ev": 1.88, "below_conduction_edge_in_hse06_ev": 2.36}, {"from_charge": "−1", "to_charge": "−2", "above_valence_edge_in_hse06_ev": 4.24, "below_conduction_edge_in_hse06_ev": -0.01, "notes_on_hse06": ["Here it lies within the conduction band."]}, {"from_charge": "−2", "to_charge": "−1", "above_valence_edge_in_hse06_ev": 2.4, "below_conduction_edge_in_hse06_ev": 1.84}], "u_by_charge_in_hse06_ev": {"+1": 0.72, "0": 0.47, "−1": 0.53}, "states_in_hse06": [{"charge": "+2", "unpaired_electrons": 2, "carriers": "on or beside the defect", "lowest_of_the_charges_tried_at_fermi_levels": "below 1.62 eV", "formation_energy_in_r2scan_ev": 5.01, "correction_included_in_hse06_ev": 0.34, "bonds_of_the_added_Ru": "O at 1.71, O at 1.74, O at 1.77, O at 1.88, O at 2.03 Å", "atoms_with_most_spin": [{"atom": "Ru108", "spin": 1.17}, {"atom": "O57", "spin": 0.25, "from_the_added_atom_angstrom": 1.7, "bonds": "Ru at 1.71, Ti at 1.99 Å"}, {"atom": "O49", "spin": 0.18, "from_the_added_atom_angstrom": 1.7, "bonds": "Ru at 1.74, Ti at 1.98 Å"}, {"atom": "O8", "spin": 0.16, "from_the_added_atom_angstrom": 1.9, "bonds": "Ru at 1.88, Ti at 1.94, Ti at 2.26 Å"}], "other_minima": [{"uncorrected_energy_over_this_in_hse06_ev": 0.34, "unpaired_electrons": 0}], "unpaired_electrons_tried_in_either_method": [0, 2], "starts": {"HSE06": 2, "r²SCAN": 11}, "largest_force_ev_per_angstrom": 0.036, "relaxed_positions_of_atoms_that_moved_over_0.15_angstrom": {"O15": [6.64, 1.44, 4.5], "O24": [5.34, 10.51, 5.52], "O29": [8.63, 8.23, 2.65], "O57": [6.82, 10.45, 2.82], "O68": [3.4, 6.87, 1.51], "Ti103": [5.22, 2.5, 5.08], "Ti106": [10.25, 10.57, 5.0]}}, {"charge": "+1", "unpaired_electrons": 1, "carriers": "on or beside the defect", "lowest_of_the_charges_tried_at_fermi_levels": "above 1.62 eV and below 2.34 eV", "formation_energy_in_r2scan_ev": 6.12, "correction_included_in_hse06_ev": 0.13, "bonds_of_the_added_Ru": "O at 1.71, O at 1.81, O at 1.81, O at 1.98, O at 2.02 Å", "atoms_with_most_spin": [{"atom": "Ru108", "spin": 0.63}, {"atom": "O57", "spin": 0.24, "from_the_added_atom_angstrom": 1.7, "bonds": "Ru at 1.71, Ti at 1.96 Å"}], "other_minima": [{"uncorrected_energy_over_this_in_hse06_ev": 0.21, "unpaired_electrons": 3}], "unpaired_electrons_tried_in_either_method": [1, 3], "starts": {"HSE06": 2, "r²SCAN": 13}, "largest_force_ev_per_angstrom": 0.038, "relaxed_positions_of_atoms_that_moved_over_0.15_angstrom": {"O29": [8.6, 8.26, 2.62], "O57": [6.56, 10.44, 2.8]}}, {"charge": "0", "unpaired_electrons": 2, "carriers": "on or beside the defect", "lowest_of_the_charges_tried_at_fermi_levels": "above 2.34 eV and below 2.82 eV", "formation_energy_in_r2scan_ev": 7.87, "bonds_of_the_added_Ru": "O at 1.84, O at 1.88, O at 1.88, O at 1.98, O at 2.01 Å", "atoms_with_most_spin": [{"atom": "Ru108", "spin": 1.38}, {"atom": "O57", "spin": 0.25, "from_the_added_atom_angstrom": 1.8, "bonds": "Ti at 1.80, Ru at 1.84 Å"}, {"atom": "O24", "spin": 0.13, "from_the_added_atom_angstrom": 1.9, "bonds": "Ti at 1.78, Ru at 1.88 Å"}], "other_minima": [{"uncorrected_energy_over_this_in_hse06_ev": 0.02, "unpaired_electrons": 0}, {"uncorrected_energy_over_this_in_hse06_ev": 0.24, "unpaired_electrons": 4}], "unpaired_electrons_tried_in_either_method": [0, 2, 4], "starts": {"HSE06": 6, "r²SCAN": 17}, "largest_force_ev_per_angstrom": 0.014, "relaxed_positions_of_atoms_that_moved_over_0.15_angstrom": {"O24": [5.4, 10.58, 5.76], "O49": [8.36, 10.09, 5.17], "O57": [7.19, 10.28, 2.64], "O68": [3.39, 6.88, 1.5], "Ti103": [5.2, 2.44, 5.08], "Ru108": [6.66, 10.31, 4.4]}}, {"charge": "−1", "unpaired_electrons": 1, "carriers": "on or beside the defect", "lowest_of_the_charges_tried_at_fermi_levels": "above 2.82 eV and below 3.34 eV", "formation_energy_in_r2scan_ev": 10.0, "correction_included_in_hse06_ev": -0.09, "bonds_of_the_added_Ru": "O at 1.87, O at 1.94, O at 2.00, O at 2.04, O at 2.04 Å", "atoms_with_most_spin": [{"atom": "Ru108", "spin": 0.76}], "other_minima": [{"uncorrected_energy_over_this_in_hse06_ev": 0.13, "unpaired_electrons": 3}], "unpaired_electrons_tried_in_either_method": [1, 3, 5], "starts": {"HSE06": 2, "r²SCAN": 18}, "largest_force_ev_per_angstrom": 0.028, "relaxed_positions_of_atoms_that_moved_over_0.15_angstrom": {"O1": [4.3, 4.66, 0.7], "O2": [4.41, 3.4, 3.88], "O8": [6.3, 8.24, 4.37], "O25": [3.58, 8.6, 4.77], "O29": [9.13, 7.91, 3.28], "O38": [9.68, 7.15, 9.84], "O39": [0.26, 6.9, 0.97], "O41": [6.81, 1.0, 0.9], "O45": [5.85, 2.71, 9.62], "O46": [7.05, 4.82, 7.6], "O49": [8.4, 10.1, 5.18], "O50": [7.48, 6.42, 1.36], "O55": [9.69, 5.16, 8.13], "O57": [7.44, 9.67, 2.59], "O58": [11.0, 6.09, 3.69], "O61": [0.74, 5.88, 6.04], "O68": [3.25, 7.01, 1.38], "O69": [7.42, 7.44, 8.5], "O71": [7.97, 9.02, 10.6], "Ti73": [6.75, 10.01, 0.95], "Ti78": [10.34, 7.07, 4.99], "Ti96": [5.9, 2.51, 0.79], "Ti97": [9.09, 6.86, 7.96], "Ti101": [10.97, 5.91, 10.63], "Ti105": [7.22, 7.59, 2.96], "Ru108": [6.72, 10.23, 4.36]}}, {"charge": "−2", "unpaired_electrons": 0, "carriers": "on or beside the defect", "lowest_of_the_charges_tried_at_fermi_levels": "above 3.34 eV", "formation_energy_in_r2scan_ev": 12.49, "correction_included_in_hse06_ev": -0.09, "bonds_of_the_added_Ru": "O at 1.94, O at 2.01, O at 2.02, O at 2.10, O at 2.24 Å", "other_minima": [{"uncorrected_energy_over_this_in_hse06_ev": 0.2, "unpaired_electrons": 2, "carriers": "some trapped elsewhere in the film"}, {"uncorrected_energy_over_this_in_hse06_ev": 0.22, "unpaired_electrons": 2}, {"uncorrected_energy_over_this_in_hse06_ev": 0.23, "unpaired_electrons": 4, "carriers": "some trapped elsewhere in the film"}, {"uncorrected_energy_over_this_in_hse06_ev": 0.36, "unpaired_electrons": 4, "carriers": "some trapped elsewhere in the film"}], "unpaired_electrons_tried_in_either_method": [0, 2, 4], "starts": {"HSE06": 6, "r²SCAN": 12}, "largest_force_ev_per_angstrom": 0.026, "relaxed_positions_of_atoms_that_moved_over_0.15_angstrom": {"O1": [4.26, 4.78, 0.68], "O2": [4.42, 3.35, 3.87], "O3": [6.66, 5.49, 9.82], "O5": [0.39, 1.32, 9.64], "O6": [7.61, 3.47, 0.3], "O7": [5.26, 7.62, 10.11], "O8": [6.3, 8.17, 4.39], "O9": [2.87, 0.95, 9.94], "O11": [5.02, 6.23, 3.48], "O15": [6.72, 1.37, 4.11], "O20": [4.95, 10.85, 8.19], "O23": [6.05, 6.15, 6.07], "O28": [8.72, 2.66, 9.09], "O29": [9.19, 7.77, 3.53], "O36": [5.11, 2.34, 6.9], "O38": [9.72, 7.13, 9.83], "O39": [0.13, 6.88, 1.09], "O40": [6.64, 3.53, 5.17], "O41": [6.89, 0.93, 0.97], "O45": [5.88, 2.62, 9.62], "O46": [6.94, 4.67, 7.57], "O49": [8.42, 10.1, 5.07], "O50": [7.44, 6.4, 1.35], "O55": [9.54, 5.04, 8.15], "O57": [7.94, 9.4, 2.37], "O58": [11.12, 6.07, 3.89], "O61": [0.62, 5.93, 6.28], "O62": [1.29, 8.22, 2.74], "O66": [8.76, 6.66, 6.04], "O68": [3.23, 7.09, 1.57], "O69": [7.43, 7.32, 8.46], "O70": [3.43, 5.95, 5.81], "O71": [7.91, 8.97, 10.5], "Ti73": [6.82, 9.93, 0.97], "Ti78": [10.29, 7.12, 5.01], "Ti81": [6.97, 7.23, 10.55], "Ti82": [7.54, 5.12, 5.48], "Ti83": [10.11, 8.78, 2.22], "Ti85": [5.85, 6.34, 7.93], "Ti87": [4.5, 9.82, 6.74], "Ti89": [2.42, 5.9, 7.33], "Ti90": [1.63, 6.26, 2.15], "Ti91": [8.2, 2.44, 4.72], "Ti94": [7.23, 3.85, 9.13], "Ti96": [5.96, 2.42, 0.78], "Ti97": [9.14, 6.81, 7.96], "Ti101": [10.96, 5.91, 10.71], "Ti103": [5.23, 2.09, 5.06], "Ti104": [4.42, 1.74, 8.4], "Ti105": [7.24, 7.6, 2.99], "Ru108": [6.74, 10.13, 4.11]}}]}